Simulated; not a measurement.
{"series": "Interstitial Ti at the Lomer edge dislocation in diamond-cubic elements", "what_changes": "the host", "about": "These values are gathered from the members' own records, and the series may have further members that aren't given here. A pair of members is compared in the methods that have both. The methods disagree on it if two put it in opposite orders, each by more than any stated margin, and it's otherwise too close to tell if one is within that margin. Signs are counted likewise. A percentage is null where the mean size is within the margin. Agreement between methods doesn't show that they're right.", "quantities": [{"quantity": "the binding energy at the best place found, with the Fermi level at mid-gap unless a note says otherwise, in eV (positive for attraction)", "methods_and_checks": ["Plane-wave PAW DFT, on periodic arrays of dislocations 1 to 4 nm apart. r²SCAN relaxed the structures, and the other methods are single points. This kind of calculation missed its small check against measurements. In Si, r²SCAN binds neutral O 44% and neutral B 90% more strongly than measured, and neutral Au 53% more weakly, though measurements average over sites. A weaker check of sites, mostly against images of nitride alloys, passed with 9 of 10: in eight cases in GaN, AlN and diamond (four from one experiment) r²SCAN puts the solute on the observed side of the core, as its size alone would, and in GaN it picks the dislocation that gathers more Al, but not the one that gathers more Mg. Binding energies in other hosts, and the charge levels, are unchecked."], "members": [{"member": "Si", "note": "Its charge is +1 at the core and +1 in the perfect crystal. The main value in HSE06 and the dielectric-dependent r²SCAN hybrid is for another structure at the core, which was relaxed with 3 μB, while r²SCAN's has 1. Its record lists other doubts."}, {"member": "Ge", "note": "Its charge is +1 at the core and +2 in the perfect crystal. Its Fermi level is 12% of the way up the gap. In r²SCAN the clean cell would itself take up charge at that Fermi level, so the neutral line isn't the true reference there. Its record lists other doubts.", "r²SCAN": 0.73, "HSE06": 0.44, "dielectric-dependent r²SCAN hybrid": 0.63}]}]}